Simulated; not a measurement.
{"what": "the O 1s and Hf 4f XPS lines at a defect", "defect": "interstitial H", "place": "0.8 Å into the amorphous Al₂O₃ from interface 2, amorphous HfO₂ over amorphous Al₂O₃", "stack": "amorphous HfO₂ on amorphous Al₂O₃", "series": ["XPS lines: interstitial H in a stack of amorphous HfO₂ on amorphous Al₂O₃, by its depth at interface 2, amorphous HfO₂ over amorphous Al₂O₃"], "model": "The clean cell has 250 atoms and is 11.0 × 11.0 Å in the plane. It repeats 12 Å of amorphous HfO₂ and 11 Å of amorphous Al₂O₃, with no vacuum. The periodic stack has 12 Å of amorphous HfO₂ and 11 Å of amorphous Al₂O₃, with two abrupt interfaces and no hydrogen. Both glasses were melted and quenched together, with walls to keep their cations from mixing, on the learned potential NEP89, and then annealed on the learned potential PET-MAD, while a restraint kept the layers from polarising along the normal. This one was chosen from 8 that r²SCAN relaxed, by their energies, gaps, built-in fields and odd coordinations. r²SCAN aged it by keeping whichever of 210 local disturbances lowered it, and relaxed its atoms and its period at a fixed area. It is one model of many possible local structures.", "method": "XPS binding energies by ΔSCF in VASP 6.6.1, with plane waves to 420 eV and PAW potentials, in the screened hybrid HSE06, the meta-GGA r²SCAN and the GGA PBEsol, each self-consistent. A binding energy is the total energy with one core electron taken from one atom, less the ground state's, with the atoms held. The valence electrons relax about the hole. The hole is spherical and has no spin, and the other core electrons are frozen, so there are no multiplets, spin–orbit splittings, satellites or widths. The structures were relaxed beforehand in our DFT code's HSE06. The runs have the one k-point (¼, ¼, ¼). The electron leaves the cell, and the hole's periodic images are removed by this study's own solution of Komsa and Pasquarello's model, with the layers' calculated optical permittivities. That leaves a lone hole at its nearest interface, with the thick layer on each side going on for ever, and with any layer of under 8.5 Å between them as it is. No layer has free carriers. The defect has the lowest form that a search found near its site, from starts that were built by rule or proposed by learned potentials. It's named as it was built, and its bonds show what it became. Only a few of the added and near atoms have a hole. Most near ones were picked for a bond to an added atom or for the largest change of their potential in our DFT code, so they aren't typical. Each charge has the spin that a search for lower electronic states found in our DFT code, and keeps it with the hole. Of the charges that stayed at the defect, those given are up to three that HSE06 has lowest as the Fermi level crosses the gap of amorphous HfO₂, with the one at its top, and the neutral one of a bare O vacancy. None under −4 was tried, and those over +4 only for some impurities and added protons. The defect's own images are removed by that model too, with static permittivities, and its cell is lined up with the clean stack at the far atoms. The PAW files are Al_GW, H, Hf_sv_GW and O. VASP's warning from BRMIX comes once, as a charged cell's run starts from neutral atoms' densities, and is harmless there. Where mixing didn't settle, a run went on by direct minimisation, and any error from FEXCP is that first try's.", "known_errors": "Against measurements, this study's HSE06 values (r²SCAN's at metals) were off on average by 0.32 eV (28.4%) in 55 shifts of atoms at interfaces or defects (with the right sign in 50 of the 51 of 0.3 eV or more), 0.33 eV (12.1%) in 16 shifts between layers (with the right sign in 16 of the 16 of 0.3 eV or more) and 0.42 eV (42% of a typical shift of 1 eV) in 38 lines counted from another element's or from a metal's Fermi level. Our marks are 25% with nine right signs in ten for each of the first two groups, and 0.5 eV for the third. By those, the first misses. Without GeO₂'s values, whose miss led us to change Ge's PAW file, the first group was 0.29 eV (26.6%) off, and the first misses. 49 more measured values have no calculated one. A measured peak's assignment to a bonding is itself often inferred, and some were measured on another shell, as Ga's and Ge's 3d. Of the shifts in the first two groups, O's 12 were 0.50 eV (32.1%) off. As a test of the frozen core, HSE06's shifts between gas molecules were set against all-electron ΔSCF in PySCF: O 1s was, on average over 15 shifts, 0.02 eV (1%) off; Hf 4f was, on average over 3 shifts, 0.29 eV (21%) too large. In r²SCAN, a cell of twice the area moved six shifts in three clean stacks by up to 0.04 eV (4% of a shift of 1 eV), and a 4 × 4 mesh of k-points by up to 0.01. A shift between two layers includes this model's interface dipole. Its error can only be judged from the band offsets, which have the functional's own error too. In our DFT code's HSE06 its barrier for electrons from amorphous HfO₂ into amorphous Al₂O₃, as a mean over its interfaces, is 0.35 eV (126%) under the difference of their measured barriers on Si, and has the opposite sign, so which side's band edge is the higher is probably wrong here. Over this study's defects the size checks average 0.02, 0.03 and 0.07 eV at charges 0, ±1 and ±2 (about 9, 3 and 6% of the initial-state changes), though far-reaching forms have none. At ±3 and ±4, where few have one, the correction for the defect's images averages 0.4 eV (25%). No higher charge has one, so those are the least sure. ", "notes": ["With the defect in charge +1, 5 bonds beyond the defect's own atoms have formed or broken, so the changes include a rearrangement of the stack.", "With the defect in charge −1, 8 bonds beyond the defect's own atoms have formed or broken, so the changes include a rearrangement of the stack."], "conventions": "A shift is positive where the binding energy is higher, and counts from a layer's mean line in the clean stack: O 1s and Hf 4f from that of the amorphous HfO₂ and O 1s from that of the amorphous Al₂O₃. A mean line is that of the layer's regular inner atoms, with their mean initial state and the mean screening of up to three of them. A shift's initial-state part is that of the core's Kohn–Sham level in the ground state, and its final-state part is the rest, which comes from how the hole is screened. Where both layers have an element, each atom's shift counts from the layer in which it lies. No shift between the two layers is given, since this model's interface dipole is probably far from a real stack's. Each binding energy is calculated as a difference from the same line in a gas, and put on an absolute scale by the measured O 1s at 539.9 eV in H₂O (as given in Huang, J. Chem. Theory Comput., 20, 7990, 2024). A shift uses no measured value. The valence edge of amorphous HfO₂ is its bulk's, at the layer's middle in the clean stack, in each functional's own bands, and a crystal's includes spin–orbit coupling. Its distance from this cell's last filled level is our DFT code's, with r²SCAN's for PBEsol. A measurement from the Fermi level is higher by that level's height over the edge. An IAO charge is an atom's charge in our DFT code's intrinsic atomic orbitals, in HSE06, without the hole. Atoms keep their numbers in the clean stack. A depth counts from the plane that divides two layers, which an interface's own atoms can lie on either side of. Interface 1 is amorphous HfO₂ under amorphous Al₂O₃. Interface 2 is amorphous HfO₂ over amorphous Al₂O₃. Added atoms follow the last. A change is an atom's binding energy with the defect, less its own in the clean stack. Places in Å count from the defect's centre, with z across the layers. In the model of the images the defect is three Gaussian charges of either sign, at that centre and 4 Å above and below it, which add up to its own and are fitted to the far atoms' levels.", "mean_lines_of_the_clean_stack": [{"line": "Hf 4f", "layer": "amorphous HfO₂", "inner_atoms": 21, "of_which_a_hole_counts_in_the_mean": 3, "shift_eV": "the zero", "Hf 4f binding energy from the valence edge of amorphous HfO₂, less that of gaseous HfF₄ from the vacuum, eV": {"HSE06": -11.55, "r²SCAN": -10.76, "PBEsol": -10.48}, "standard_deviation_of_their_initial_state_shifts_in_PBEsol_eV": 0.24, "slope_of_the_layer's_initial_state_shifts_along_z_in_PBEsol_eV_per_nm": 0.04, "part of the line that is screening by the other layers, in the continuum model, eV": 0.04}, {"line": "O 1s", "layer": "amorphous HfO₂", "inner_atoms": 39, "of_which_a_hole_counts_in_the_mean": 3, "shift_eV": "the zero", "O 1s binding energy from the valence edge of amorphous HfO₂, eV": {"HSE06": 527.45, "r²SCAN": 528.19, "PBEsol": 528.61}, "standard_deviation_of_their_initial_state_shifts_in_PBEsol_eV": 0.29, "slope_of_the_layer's_initial_state_shifts_along_z_in_PBEsol_eV_per_nm": 0.04, "part of the line that is screening by the other layers, in the continuum model, eV": 0.04}, {"line": "O 1s", "layer": "amorphous Al₂O₃", "inner_atoms": 39, "of_which_a_hole_counts_in_the_mean": 3, "shift_eV": "the zero", "standard_deviation_of_their_initial_state_shifts_in_PBEsol_eV": 0.45, "slope_of_the_layer's_initial_state_shifts_along_z_in_PBEsol_eV_per_nm": -0.36, "part of the line that is screening by the other layers, in the continuum model, eV": -0.07}], "the_same_atoms_in_the_clean_stack": [{"atom": "O113", "place": "0.6 Å into the amorphous HfO₂ from interface 2", "bonds_angstrom": {"Al121": 1.774, "Hf18": 1.978, "Hf11": 2.632}, "bond_angles_degrees": [86, 131, 133], "iao_charge": -0.84, "O 1s shift, eV": {"HSE06": 0.2, "r²SCAN": 0.23, "PBEsol": 0.18}, "parts_of_PBEsol's_shift_eV": {"initial_state": -0.06, "final_state": 0.24}}, {"atom": "Hf34", "place": "1.0 Å into the amorphous HfO₂ from interface 2", "bonds_angstrom": {"O193": 1.987, "O87": 1.993, "O230": 2.016, "O236": 2.203, "O189": 2.308, "O42": 2.379, "O214": 2.463}, "iao_charge": 1.59, "Hf 4f shift, eV": {"HSE06": 0.45, "r²SCAN": 0.43, "PBEsol": 0.39}, "parts_of_PBEsol's_shift_eV": {"initial_state": 0.31, "final_state": 0.08}}, {"atom": "O204", "place": "0.9 Å into the amorphous Al₂O₃ from interface 2", "bonds_angstrom": {"Al122": 1.773, "Al170": 1.776, "Hf18": 2.056}, "bond_angles_degrees": [113, 121, 123], "iao_charge": -0.84, "O 1s shift, eV": {"HSE06": 0.71, "r²SCAN": 0.65, "PBEsol": 0.61}, "parts_of_PBEsol's_shift_eV": {"initial_state": 0.71, "final_state": -0.1}}], "with_the_defect": [{"charge": "+1", "net_spin_moment_mu_B": 0, "Fermi levels at which our DFT code's HSE06 has it lowest of the charges that stayed at the defect, in eV over the valence edge of amorphous HfO₂ where that layer comes nearest, in a gap of 5.55 eV": [0.0, 3.33], "place": "0.6 Å into the amorphous HfO₂ from interface 2", "new_bonds_angstrom": {"Hf11–O57": 2.33, "Hf36–O184": 2.59, "Hf37–O219": 2.37, "O113–H251": 1.01}, "broken_bonds_angstrom": {"Hf11–O113": 3.39, "Hf37–O236": 3.05}, "atoms_with_a_hole": [{"atom": "O113", "which": "bonded to the added H", "place": "0.4 Å into the amorphous HfO₂ from interface 2", "bonds_angstrom": {"H251": 1.012, "Al121": 1.836, "Hf18": 2.088}, "bond_angles_degrees": [109, 115, 132], "iao_charge": -0.78, "O 1s shift, eV": {"HSE06": 2.17, "r²SCAN": 2.16, "PBEsol": 1.97}, "parts_of_PBEsol's_shift_eV": {"initial_state": 1.05, "final_state": 0.92}, "change_eV": {"HSE06": 1.97, "r²SCAN": 1.93, "PBEsol": 1.8}, "parts_of_PBEsol's_change_eV": {"initial_state": 1.12, "final_state": 0.68}}, {"atom": "Hf34", "which": "2.9 Å from the defect's centre", "place": "1.0 Å into the amorphous HfO₂ from interface 2", "bonds_angstrom": {"O193": 1.989, "O87": 2.001, "O230": 2.025, "O236": 2.198, "O189": 2.292, "O42": 2.388, "O214": 2.499}, "iao_charge": 1.59, "Hf 4f shift, eV": {"HSE06": 0.69, "r²SCAN": 0.66, "PBEsol": 0.61}, "parts_of_PBEsol's_shift_eV": {"initial_state": 0.54, "final_state": 0.07}, "change_eV": {"HSE06": 0.24, "r²SCAN": 0.23, "PBEsol": 0.23}, "parts_of_PBEsol's_change_eV": {"initial_state": 0.23, "final_state": 0.0}}, {"atom": "O204", "which": "3.3 Å from the defect's centre", "place": "1.0 Å into the amorphous Al₂O₃ from interface 2", "bonds_angstrom": {"Al170": 1.776, "Al122": 1.789, "Hf18": 2.043}, "bond_angles_degrees": [110, 122, 125], "iao_charge": -0.83, "O 1s shift, eV": {"HSE06": 0.87, "r²SCAN": 0.8, "PBEsol": 0.74}, "parts_of_PBEsol's_shift_eV": {"initial_state": 0.87, "final_state": -0.13}, "change_eV": {"HSE06": 0.16, "r²SCAN": 0.15, "PBEsol": 0.13}, "parts_of_PBEsol's_change_eV": {"initial_state": 0.16, "final_state": -0.03}}], "near_atoms_angstrom": {"H251": [0.0, 0.0, 0.0], "O113": [0.98, -0.07, -0.25], "O236": [-1.47, 0.21, 0.56], "Al121": [1.55, -1.77, -0.65], "Hf18": [1.99, 1.62, 0.44], "O193": [0.2, 2.35, 1.17], "Hf11": [-1.15, -1.93, 1.62], "O61": [1.17, -2.36, 0.99], "Al161": [-2.8, -0.42, -0.54], "O180": [0.24, -2.43, -1.62], "Hf34": [-1.63, 2.4, 0.4], "O173": [-1.85, -0.6, -2.23], "O68": [-0.5, 1.82, -2.45], "O92": [0.29, -1.08, 2.96], "Al122": [1.11, 1.2, -2.76], "O71": [1.09, -0.53, -3.0], "O49": [-2.48, -2.13, 0.04], "O204": [2.27, 1.85, -1.57]}, "PBEsol's initial-state changes of the near atoms' lines, with no hole, eV": {"O113 1s": 1.12, "O236 1s": 0.02, "Al121 2p": 0.37, "Hf18 4f": 0.35, "O193 1s": 0.26, "Hf11 4f": -0.09, "O61 1s": 0.21, "Al161 2p": 0.11, "O180 1s": -0.06, "Hf34 4f": 0.23, "O173 1s": 0.09, "O68 1s": 0.1, "O92 1s": 0.12, "Al122 2p": 0.15, "O71 1s": 0.01, "O49 1s": 0.2}}, {"charge": "−1", "net_spin_moment_mu_B": 0, "Fermi levels at which our DFT code's HSE06 has it lowest of the charges that stayed at the defect, in eV over the valence edge of amorphous HfO₂ where that layer comes nearest, in a gap of 5.55 eV": [3.34, 5.55], "place": "0.2 Å into the amorphous HfO₂ from interface 2", "new_bonds_angstrom": {"Hf3–O86": 2.34, "Hf9–O249": 2.4, "Hf18–H251": 1.95, "Hf34–H251": 1.9, "Hf36–O184": 2.52, "Hf38–O87": 2.4}, "broken_bonds_angstrom": {"Hf38–O46": 3.31, "Hf38–O120": 3.26, "O86–Al161": 2.81, "Al144–O202": 2.91}, "atoms_with_a_hole": [{"atom": "O113", "which": "2.4 Å from the defect's centre", "place": "0.8 Å into the amorphous HfO₂ from interface 2", "bonds_angstrom": {"Al121": 1.796, "Hf18": 2.075, "Hf11": 2.242}, "bond_angles_degrees": [94, 127, 131], "iao_charge": -0.84, "O 1s shift, eV": {"HSE06": -0.07, "r²SCAN": -0.05, "PBEsol": -0.07}, "parts_of_PBEsol's_shift_eV": {"initial_state": -0.32, "final_state": 0.25}, "change_eV": {"HSE06": -0.27, "r²SCAN": -0.28, "PBEsol": -0.24}, "parts_of_PBEsol's_change_eV": {"initial_state": -0.26, "final_state": 0.02}}, {"atom": "Hf34", "which": "bonded to the added H", "place": "1.1 Å into the amorphous HfO₂ from interface 2", "bonds_angstrom": {"H251": 1.9, "O193": 1.995, "O230": 2.021, "O87": 2.082, "O236": 2.248, "O42": 2.255, "O189": 2.344, "O214": 2.733}, "iao_charge": 1.46, "Hf 4f shift, eV": {"HSE06": -0.29, "r²SCAN": -0.27, "PBEsol": -0.28}, "parts_of_PBEsol's_shift_eV": {"initial_state": -0.31, "final_state": 0.03}, "change_eV": {"HSE06": -0.74, "r²SCAN": -0.7, "PBEsol": -0.67}, "parts_of_PBEsol's_change_eV": {"initial_state": -0.62, "final_state": -0.05}}, {"atom": "O204", "which": "2.4 Å from the defect's centre", "place": "0.9 Å into the amorphous Al₂O₃ from interface 2", "bonds_angstrom": {"Al122": 1.749, "Al170": 1.756, "Hf18": 2.111}, "bond_angles_degrees": [117, 118, 123], "iao_charge": -0.85, "O 1s shift, eV": {"HSE06": 0.05, "r²SCAN": 0.02, "PBEsol": 0.03}, "parts_of_PBEsol's_shift_eV": {"initial_state": 0.11, "final_state": -0.08}, "change_eV": {"HSE06": -0.66, "r²SCAN": -0.64, "PBEsol": -0.58}, "parts_of_PBEsol's_change_eV": {"initial_state": -0.59, "final_state": 0.01}}], "near_atoms_angstrom": {"H251": [0.0, 0.0, 0.0], "Hf34": [-1.42, 0.88, 0.91], "Hf18": [1.65, -0.26, 1.01], "O193": [0.04, 0.63, 2.26], "O113": [0.81, -2.12, 0.63], "O68": [-0.42, 0.26, -2.32], "O204": [2.15, 0.06, -1.02], "O230": [-0.82, 2.21, -0.49], "O236": [-1.76, -1.31, 1.31], "Al122": [1.14, -0.5, -2.34], "O189": [-2.83, -0.12, -0.66], "O109": [2.27, 1.73, 1.32], "Al161": [-2.51, -1.91, -0.21], "Al135": [-2.13, -0.17, -2.38], "Al143": [-0.78, 2.15, -2.28], "O173": [-1.67, -2.14, -1.82], "O71": [1.19, -2.23, -2.57]}, "PBEsol's initial-state changes of the near atoms' lines, with no hole, eV": {"Hf34 4f": -0.62, "Hf18 4f": -0.3, "O193 1s": -0.21, "O113 1s": -0.26, "O68 1s": -0.5, "O204 1s": -0.59, "O230 1s": -0.11, "O236 1s": -0.28, "Al122 2p": -0.33, "O189 1s": -0.27, "O109 1s": -0.2, "Al161 2p": -0.18, "Al135 2p": -0.25, "Al143 2p": -0.14, "O173 1s": -0.1, "O71 1s": -0.21}}], "agreement_of_the_functionals_on_the_changes": {"margin": 0.1, "all methods": {"on_each_atom's_sign": {"agree": 6, "disagree": 0}, "on_each_pair's_order": {"agree": 13, "disagree": 0, "too_close_to_tell": 2}}, "r²SCAN against HSE06": {"on_each_atom's_sign": {"agree": 6, "disagree": 0}, "on_each_pair's_order": {"agree": 13, "disagree": 0, "too_close_to_tell": 2}, "mean_difference": -0.00167, "mean_absolute_difference_as_percent_of_the_mean_size": 3.2, "mean_absolute_difference_in_changes_between_atoms_as_percent_of_their_mean_size": 2.9}, "PBEsol against HSE06": {"on_each_atom's_sign": {"agree": 6, "disagree": 0}, "on_each_pair's_order": {"agree": 13, "disagree": 0, "too_close_to_tell": 2}, "mean_difference": -0.005, "mean_absolute_difference_as_percent_of_the_mean_size": 9.7, "mean_absolute_difference_in_changes_between_atoms_as_percent_of_their_mean_size": 9.5}}, "median minutes for one hole on 32 CPUs, with each functional starting from the last one's orbitals": {"PBEsol": 4.2, "r²SCAN": 4.0, "HSE06": 27.2}, "run_times": ["single points of the ground state in VASP, in PBEsol, then r²SCAN, then HSE06, 3 runs (250 to 251 atoms): 2,404 to 3,074 s each on 32 vCPUs (AMD EPYC, Intel Xeon).", "single points with a core hole in VASP, in PBEsol, then r²SCAN, then HSE06, 18 runs (250 to 251 atoms): 1,602 to 3,916 s each on 32 vCPUs (AMD EPYC, Intel Xeon)."]}